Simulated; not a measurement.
{"formula": "Ba8Pd3Pt", "space_group": "R-3m", "property": "Bader charges", "method": {"name": "r²SCAN+rVV10, with Bader's analysis of the density", "program": "our DFT code", "known_error": "In our tests on over 100 crystals, our DFT code's and VASP's mean charges of an element differed by 0.01 e in the median, and by about 0.3 e at most, in perchlorates, where our DFT code's match a calculation with all the electrons."}, "notes": ["A Bader charge is not an oxidation state: in a salt it's usually smaller, and in an alloy it also counts how the atoms share the space.", "Our own script averages the atoms' charges, and gives any maximum of the density on a bond between two like atoms of a non-metal or metalloid to those atoms.", "Electrons between the atoms, as in an electride, count as an atom's unless the density has a maximum there.", "The values leave out spin–orbit coupling."], "structure": {"cell": {"a": 9.151, "c": 22.102}, "sites": [["Ba", "6c", 0, 0, 0.2434], ["Ba", "18h", 0.1649, 0.8351, 0.5768], ["Pd", "9d", 0.5, 0, 0.5], ["Pt", "3b", 0, 0, 0.5]], "relaxed_in": "r²SCAN+rVV10", "starting_structure": "a calculated one from the Alexandria database"}, "values": {"mean_charges_e": {"Ba": 0.83, "Pd": -1.62, "Pt": -1.79}, "mean_basin_volumes_Å3": {"Ba": 45.2, "Pd": 43.0, "Pt": 43.7}}, "ground_state": {"method": "r²SCAN+rVV10", "program": "our DFT code", "energy_above_hull_meV_per_atom": 3, "magnetic_order": "none"}, "run_times": {"this_property": ["Our DFT code, r²SCAN+rVV10 single point with Bader charges (12 atoms, 6×6×6 k-mesh): 21 s on 16 vCPUs (AMD EPYC)."]}}